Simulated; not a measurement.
{"material": "VIr₃ on c-BN(001)", "family": "contacts to nitride semiconductors", "design": {"semiconductor": "c-BN", "face": "(001)", "contact": "VIr3"}, "name": "VIr₃ on c-BN(001)", "semiconductor": "c-BN", "semiconductor_face": "(001)", "contact": "VIr3", "contact_structure": "relaxed from COD 1538096", "contact_space_group": "Pm-3m", "spin": "none, so any magnetic order is left out", "terminating_element": null, "segregated_element": null, "method": "Periodic cells of alternating semiconductor and contact, each with two interfaces and its own orientation of the contact, which takes the strain. The learned potential PET-MAD chose each cell's endings and arrangement. Our DFT code then relaxed all but the semiconductor's middle in r²SCAN (PAW, 480 eV). A barrier joins r²SCAN's Fermi level to the bulk's HSE06 band edges through the electrostatic potential in that middle, with spin–orbit coupling in the valence edge. It and the interface energy are means of the cell's two interfaces. The interface energy is against the bulk semiconductor and the strained contact, whose strain energy is the learned potential's, at the chemical potentials given, which are in the middle of any range that is left free, and against the pure element for any added atoms. That with no reservoir has each cell at the potentials that favour it least, of those that the two crystals allow. A relaxation has settled once its forces are under 0.12 eV/Å and the next step promises under 0.03 eV, or once they are under 0.35 eV/Å and two steps have gained under 0.03 eV.", "check_against_measurements": {"summary": "This method failed its comparison with measurements on such contacts. Against published electron barriers of 13 contacts on GaN and AlN, it was 1.16 eV off (root mean square), though studies of n-type and p-type layers differ by more than that among themselves. Within one study, the difference between two contacts was 1.00 eV off, which is worse than the 0.42 eV of predicting none. AlGaN₂, BN, most compounds and interface energies are unchecked. That comparison came before the search was made to favour stoichiometric faces, and a rerun of most of its cases was still worse than predicting none. The calculated gaps of GaN and AlN are 3.15 and 5.61 eV, against a measured 3.43 (Liu et al., MRS Proceedings) and 6.02 (Physical Review B 82, 075208, 2010). So these values are this method's, and aren't known to be a real contact's.", "properties": {}}, "notes": ["with one cell, the barrier is that of the arrangement found, and another search could give a different one", "every interface is clean and at 0 K; the search lets the outer 3 to 4 Å of each crystal mix, which for a reactive metal can take up most or all of the contact, as that may be only 11 Å thick", "the search is short and can miss the lowest arrangement, and the barriers have no image lowering or band bending", "the k-mesh is shifted to leave out the zone's centre, so states at a band's very edge aren't sampled; a negative barrier means that the Fermi level lies in the band, and its size is rough", "VASP supplied the band edges' small steps from the k-mesh to the true extrema, and the spin–orbit shift", "in choosing the cells, any more or less N than a stoichiometric face has was priced at whichever end of the semiconductor's range of chemical potentials favours it least"], "electron_barrier_eV": 3.34, "hole_barrier_eV": 2.44, "hse06_band_gap_eV": 5.78, "interface_energy_J_per_m2": 4.22, "interface_energy_with_no_reservoir_J_per_m2": 4.58, "values_are": "means over the cells", "cells_without_a_result": 0, "barrier_standard_error_eV": 0.56, "barrier_standard_error_is": "from the difference between a cell's two interfaces", "chemical_potentials_against_the_elements_eV": {"B": -1.32, "N": -1.32, "V": -1.07, "Ir": -0.36}, "cells": [{"contact_face": "(110)", "contact_strains_percent": [0.6, -5.1], "area_angstrom2": 39.2, "formula": "B52Ir31N52V12", "electron_barrier_eV": 3.34, "hole_barrier_eV": 2.44, "interface_energy_J_per_m2": 4.22, "rough_electron_barriers_at_the_semiconductors_upper_and_lower_faces_from_the_field_in_its_middle_eV": [2.78, 3.9], "k_mesh": [6, 4, 1], "largest_force_eV_per_angstrom": 0.301, "relaxation_settled": true, "thickest_mixed_layer_angstrom": 0.1, "contact_atoms": 43, "contact_atoms_over_3.6_angstrom_from_the_semiconductors": 27, "structure_from_the_learned_potential": {"lattice_angstrom": [[5.11, 0.0, 0.0], [0.0, 7.665, 0.0], [-1.093, -3.243, 30.958]], "species": ["V", "V", "Ir", "Ir", "Ir", "Ir", "Ir", "Ir", "Ir", "V", "V", "B", "B", "B", "N", "N", "N", "N", "N", "N", "B", "B", "B", "B", "B", "B", "N", "N", "N", "N", "N", "N", "B", "B", "B", "B", "B", "B", "N", "N", "N", "N", "N", "N", "B", "B", "B", "B", "B", "B", "N", "N", "N", "N", "N", "N", "B", "B", "B", "B", "B", "B", "N", "N", "N", "N", "N", "N", "B", "B", "B", "B", "B", "B", "N", "N", "N", "N", "N", "N", "B", "B", "B", "B", "B", "B", "N", "N", "N", "N", "N", "N", "B", "B", "B", "B", "B", "B", "N", "N", "N", "N", "N", "N", "B", "B", "B", "B", "B", "B", "N", "N", "N", "N", "Ir", "B", "V", "Ir", "V", "Ir", "Ir", "Ir", "Ir", "Ir", "V", "V", "Ir", "Ir", "Ir", "Ir", "Ir", "V", "V", "Ir", "Ir", "Ir", "Ir", "Ir", "Ir", "V", "V", "Ir", "Ir", "Ir", "Ir", "Ir", "Ir"], "cartesian_positions_angstrom": [[2.554, 2.979, -10.539], [2.555, 6.58, -10.515], [-0.002, 6.659, -10.506], [0.001, 2.87, -10.443], [3.779, 0.901, -9.218], [1.325, 0.894, -9.205], [3.844, 4.844, -8.929], [1.268, 4.848, -8.934], [2.551, 2.745, -7.885], [5.099, 7.274, -7.817], [0.0, 2.565, -7.75], [2.551, 0.102, -7.294], [2.553, 5.144, -7.218], [-0.001, 5.01, -7.163], [2.555, 6.443, -6.414], [-0.002, 1.219, -6.348], [2.554, 1.252, -6.346], [2.554, 3.97, -6.254], [-0.0, 3.843, -6.241], [0.001, 6.247, -6.234], [3.842, 1.275, -5.467], [1.267, 1.274, -5.469], [1.278, 6.378, -5.399], [3.834, 6.38, -5.399], [1.285, 3.843, -5.383], [3.825, 3.845, -5.384], [3.833, 7.662, -4.522], [1.278, 7.661, -4.522], [3.83, 2.55, -4.52], [1.282, 2.548, -4.521], [1.293, 5.118, -4.48], [3.817, 5.12, -4.48], [2.556, 0.002, -3.616], [2.556, 2.546, -3.617], [2.556, 5.11, -3.586], [5.111, 0.003, -3.616], [5.112, 2.552, -3.619], [5.111, 5.118, -3.594], [2.555, 1.278, -2.71], [2.555, 3.832, -2.71], [2.555, 6.387, -2.71], [5.11, 1.278, -2.71], [5.11, 3.832, -2.71], [5.11, 6.387, -2.71], [3.832, 6.387, -1.807], [3.832, 1.278, -1.807], [3.832, 3.832, -1.807], [1.278, 6.387, -1.807], [1.278, 1.278, -1.807], [1.278, 3.832, -1.807], [3.832, 7.665, -0.903], [3.832, 2.555, -0.903], [3.832, 5.11, -0.903], [1.278, 7.665, -0.903], [1.278, 2.555, -0.903], [1.278, 5.11, -0.903], [0.0, 5.11, 0.0], [0.0, 0.0, 0.0], [0.0, 2.555, 0.0], [2.555, 5.11, 0.0], [2.555, 0.0, 0.0], [2.555, 2.555, 0.0], [0.0, 6.387, 0.903], [0.0, 1.278, 0.903], [0.0, 3.832, 0.903], [2.555, 6.387, 0.903], [2.555, 1.278, 0.903], [2.555, 3.832, 0.903], [1.278, 3.832, 1.807], [1.278, 6.387, 1.807], [1.278, 1.278, 1.807], [3.832, 3.832, 1.807], [3.832, 6.387, 1.807], [3.832, 1.278, 1.807], [1.278, 5.11, 2.71], [1.278, 7.665, 2.71], [1.278, 2.555, 2.71], [3.832, 5.11, 2.71], [3.832, 7.665, 2.71], [3.832, 2.555, 2.71], [2.554, 2.551, 3.608], [2.554, 5.113, 3.603], [2.555, -0.002, 3.607], [0.002, 2.56, 3.6], [0.003, 5.112, 3.599], [0.001, -0.003, 3.599], [5.108, 1.282, 4.497], [0.005, 6.377, 4.504], [2.552, 6.383, 4.516], [0.001, 3.839, 4.516], [2.548, 1.275, 4.518], [2.553, 3.834, 4.525], [3.838, 6.366, 5.389], [3.845, 1.274, 5.385], [1.256, 1.272, 5.397], [3.832, 3.854, 5.403], [1.274, 6.373, 5.408], [1.282, 3.862, 5.408], [3.85, 7.665, 6.257], [3.839, 5.106, 6.326], [1.271, 2.532, 6.322], [1.241, 7.662, 6.326], [3.85, 2.533, 6.334], [1.278, 5.131, 6.352], [0.014, 2.815, 7.044], [5.07, 7.477, 7.137], [2.565, 7.655, 7.175], [2.538, 2.528, 7.275], [5.1, 5.115, 7.279], [2.577, 5.113, 7.286], [2.65, 6.422, 8.04], [2.61, 1.214, 8.052], [0.095, 3.809, 8.089], [2.565, 3.796, 8.123], [4.539, 6.81, 8.992], [3.614, 1.187, 9.14], [1.837, 7.295, 9.596], [3.935, 3.441, 9.62], [1.374, 3.559, 9.629], [0.196, 1.411, 10.659], [0.254, 5.286, 10.997], [2.836, 5.424, 10.961], [2.748, 1.573, 11.074], [1.438, 7.286, 12.276], [4.073, 3.441, 12.316], [4.004, 7.311, 12.333], [1.481, 3.43, 12.373], [0.182, 1.53, 13.665], [0.198, 5.365, 13.7], [2.73, 1.51, 13.742], [2.75, 5.37, 13.651], [1.458, 3.438, 15.042], [1.471, 7.282, 15.023], [4.013, 3.45, 15.037], [4.026, 7.273, 15.037], [2.754, 1.533, 16.423], [2.732, 5.358, 16.366], [0.195, 1.538, 16.373], [0.182, 5.352, 16.396], [4.021, 3.482, 17.747], [4.018, 7.238, 17.754], [1.465, 3.445, 17.782], [1.46, 7.28, 17.732], [0.172, 1.512, 19.105], [0.186, 5.373, 19.099], [2.738, 1.51, 19.133], [2.747, 5.375, 19.08]]}, "structure_relaxed_in_r2scan": {"lattice_angstrom": [[5.11, 0.0, 0.0], [0.0, 7.665, 0.0], [-1.075, -3.203, 30.992]], "species": ["V", "V", "Ir", "Ir", "Ir", "Ir", "Ir", "Ir", "Ir", "V", "V", "B", "B", "B", "N", "N", "N", "N", "N", "N", "B", "B", "B", "B", "B", "B", "N", "N", "N", "N", "N", "N", "B", "B", "B", "B", "B", "B", "N", "N", "N", "N", "N", "N", "B", "B", "B", "B", "B", "B", "N", "N", "N", "N", "N", "N", "B", "B", "B", "B", "B", "B", "N", "N", "N", "N", "N", "N", "B", "B", "B", "B", "B", "B", "N", "N", "N", "N", "N", "N", "B", "B", "B", "B", "B", "B", "N", "N", "N", "N", "N", "N", "B", "B", "B", "B", "B", "B", "N", "N", "N", "N", "N", "N", "B", "B", "B", "B", "B", "B", "N", "N", "N", "N", "Ir", "B", "V", "Ir", "V", "Ir", "Ir", "Ir", "Ir", "Ir", "V", "V", "Ir", "Ir", "Ir", "Ir", "Ir", "V", "V", "Ir", "Ir", "Ir", "Ir", "Ir", "Ir", "V", "V", "Ir", "Ir", "Ir", "Ir", "Ir", "Ir"], "cartesian_positions_angstrom": [[2.548, 2.947, -10.455], [2.553, 6.56, -10.54], [0.0, 6.629, -10.527], [-0.004, 2.844, -10.469], [3.787, 0.856, -9.21], [1.316, 0.848, -9.187], [3.842, 4.821, -8.944], [1.269, 4.81, -8.964], [2.555, 2.716, -7.866], [5.094, 7.336, -7.746], [-0.003, 2.611, -7.801], [2.548, 0.102, -7.305], [2.552, 5.14, -7.216], [-0.0, 5.018, -7.166], [2.554, 6.437, -6.416], [-0.004, 1.222, -6.366], [2.552, 1.243, -6.349], [2.552, 3.967, -6.264], [-0.0, 3.846, -6.25], [0.001, 6.246, -6.229], [3.842, 1.27, -5.479], [1.262, 1.275, -5.48], [1.282, 6.383, -5.408], [3.826, 6.381, -5.407], [1.282, 3.845, -5.398], [3.824, 3.836, -5.401], [3.828, 7.66, -4.524], [1.28, 7.662, -4.528], [3.828, 2.544, -4.53], [1.277, 2.55, -4.531], [1.288, 5.122, -4.481], [3.82, 5.114, -4.488], [2.553, 0.002, -3.621], [2.552, 2.546, -3.629], [2.556, 5.11, -3.596], [5.11, 0.002, -3.624], [5.108, 2.55, -3.629], [5.107, 5.118, -3.6], [2.555, 1.278, -2.71], [2.555, 3.832, -2.71], [2.555, 6.387, -2.71], [5.11, 1.278, -2.71], [5.11, 3.832, -2.71], [5.11, 6.387, -2.71], [3.832, 6.387, -1.807], [3.832, 1.278, -1.807], [3.832, 3.832, -1.807], [1.278, 6.387, -1.807], [1.278, 1.278, -1.807], [1.278, 3.832, -1.807], [3.832, 7.665, -0.903], [3.832, 2.555, -0.903], [3.832, 5.11, -0.903], [1.278, 7.665, -0.903], [1.278, 2.555, -0.903], [1.278, 5.11, -0.903], [0.0, 5.11, 0.0], [0.0, 0.0, 0.0], [0.0, 2.555, 0.0], [2.555, 5.11, 0.0], [2.555, 0.0, 0.0], [2.555, 2.555, 0.0], [0.0, 6.387, 0.903], [0.0, 1.278, 0.903], [0.0, 3.832, 0.903], [2.555, 6.387, 0.903], [2.555, 1.278, 0.903], [2.555, 3.832, 0.903], [1.278, 3.832, 1.807], [1.278, 6.387, 1.807], [1.278, 1.278, 1.807], [3.832, 3.832, 1.807], [3.832, 6.387, 1.807], [3.832, 1.278, 1.807], [1.278, 5.11, 2.71], [1.278, 7.665, 2.71], [1.278, 2.555, 2.71], [3.832, 5.11, 2.71], [3.832, 7.665, 2.71], [3.832, 2.555, 2.71], [2.552, 2.554, 3.616], [2.552, 5.115, 3.608], [2.555, -0.002, 3.614], [0.003, 2.559, 3.606], [0.002, 5.112, 3.603], [-0.0, 0.006, 3.606], [5.121, 1.287, 4.507], [0.001, 6.382, 4.499], [2.542, 6.383, 4.518], [0.007, 3.842, 4.518], [2.563, 1.276, 4.522], [2.554, 3.84, 4.526], [3.831, 6.371, 5.397], [3.857, 1.268, 5.408], [1.271, 1.27, 5.413], [3.832, 3.856, 5.417], [1.266, 6.38, 5.424], [1.284, 3.868, 5.427], [3.853, 7.654, 6.273], [3.839, 5.114, 6.331], [1.275, 2.535, 6.324], [1.25, 7.667, 6.331], [3.851, 2.543, 6.328], [1.279, 5.138, 6.363], [0.015, 2.803, 7.055], [5.082, 7.481, 7.165], [2.568, 7.663, 7.2], [2.542, 2.535, 7.285], [5.091, 5.112, 7.278], [2.574, 5.12, 7.309], [2.629, 6.435, 8.065], [2.605, 1.234, 8.069], [0.082, 3.803, 8.084], [2.562, 3.802, 8.13], [4.545, 6.812, 9.023], [3.6, 1.254, 9.154], [1.858, 7.303, 9.633], [3.927, 3.443, 9.641], [1.354, 3.597, 9.622], [0.25, 1.482, 10.717], [0.252, 5.309, 11.047], [2.835, 5.451, 10.99], [2.806, 1.538, 11.13], [1.462, 7.303, 12.313], [4.094, 3.463, 12.299], [4.023, 7.308, 12.356], [1.511, 3.42, 12.368], [0.196, 1.536, 13.69], [0.224, 5.356, 13.738], [2.745, 1.517, 13.792], [2.77, 5.366, 13.676], [1.479, 3.441, 15.038], [1.487, 7.289, 15.078], [4.043, 3.454, 15.084], [4.043, 7.267, 15.052], [2.77, 1.532, 16.454], [2.745, 5.367, 16.382], [0.217, 1.54, 16.385], [0.195, 5.359, 16.441], [4.035, 3.473, 17.801], [4.036, 7.249, 17.77], [1.479, 3.45, 17.798], [1.478, 7.281, 17.762], [0.188, 1.511, 19.117], [0.207, 5.378, 19.148], [2.752, 1.512, 19.159], [2.769, 5.373, 19.114]]}}], "notes_on_the_results": {"notes": ["the search could add or remove atoms at the chemical potentials given, as if from a reservoir, and the interface energy includes what that gained; had the two crystals been their only source, with pure elements left over, the same cells would give 4.58 J/m², or less if those elements reacted in turn"]}, "run_times": ["structure search with the learned potential PET-MAD, 3 runs (100 to 147 atoms): 709 to 795 s each on 16 vCPUs (AMD EPYC, Intel Xeon).", "r²SCAN relaxation in our DFT code (147 atoms): 253 s on 16 vCPUs (AMD EPYC).", "r²SCAN single point in our DFT code (147 atoms): 601 s on 16 vCPUs (AMD EPYC)."]}